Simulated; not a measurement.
{"material": "Sr(111) on GaN(11−20) (wurtzite structure)", "family": "metal films on ceramics with which they would react", "design": {"metal": "Sr(111)", "substrate": "GaN(11-20)"}, "interface": "Sr(111) on GaN(11−20) (wurtzite structure)", "metal_structure": "fcc", "model": "A clean film on a clean face, at 0 K. It is strained to a common cell with at least six of its atoms to a layer, and never to a smaller one or a multiple of that, even where the two lattices match, so it usually meets the face at many different sites. The work of adhesion is the work to part them, or twice the metal's surface energy if that is less. The contact angle follows from it by the Young–Dupré equation.", "method": "r²SCAN+rVV10 with PAW at 450 eV, in the DFT code. The learned potential PET-MAD searched for the face's reconstruction and the film's placing, and DFT relaxed the lowest that it found, with the ceramic's lower half held and the film's outer layers rigid. There is no dipole correction. Each material's crystal and surface energy, and an insulator's band edges, were calculated once beforehand, and aren't among this design's timed runs.", "check_against_measurements": {"summary": "This method failed its check. On 45 pairs that would react, changes in the work of adhesion were 1.3 J/m² from those of liquid drops, mostly read at second hand, where 0.45 was allowed and predicting none gives 0.94. Under half of the large changes had the right sign. The drops' works were divided by 0.78, for temperature. A real drop lies on the products of its reaction, while this film lies on the unreacted crystal. The angle was not scored, and the height and any barrier are unchecked.", "properties": {}}, "caution": "Some of these results are doubtful; see the notes after them.", "work_of_adhesion_J_per_m2": 0.86, "work_to_part_J_per_m2": 1.77, "work_to_part_before_sides_relax_J_per_m2": 2.55, "work_to_part_by_PET_MAD_J_per_m2": 1.52, "given_back_as_sides_relax_J_per_m2": {"film": 0.2, "ceramic": 0.58}, "contact_angle_degrees": 0, "metal_surface_energy_J_per_m2": 0.43, "ceramic_surface_energy_mean_of_both_faces_J_per_m2": 2.18, "first_layer_above_highest_ceramic_atom_angstrom": 1.94, "first_layer_to_nearest_ceramic_atom": {"Sr–Ga": {"least_angstrom": 2.99, "mean_angstrom": 3.19, "film_atoms": 7, "film_atoms_near_the_least": 7, "near_means_within_angstrom": 0.35}, "Sr–N": {"least_angstrom": 2.37, "mean_angstrom": 2.42, "film_atoms": 7, "film_atoms_near_the_least": 7, "near_means_within_angstrom": 0.35}}, "in_the_top_angstrom_of_a_cell_of_the_bare_face": "2 N and 2 Ga", "area_angstrom2": 113.8, "film_principal_strains": [0.0527, -0.0304], "angle_as_laid_between_film_shortest_in_plane_bond_and_face_shortest_repeat_degrees": 10.1, "k_mesh": [3, 3, 1], "electron_barrier_with_HSE06_edges_eV": 1.17, "ceramic_HSE06_gap_on_its_mesh_eV": 3.25, "barrier_range_over_the_middle_atoms_eV": 0.25, "barrier_definition": "The bulk's HSE06 conduction edge, lined up on the electrostatic potential at the slab's middle atoms, less the slab's r²SCAN+rVV10 Fermi level. The range is the span of those atoms' line-ups. That span is between single sites of a thin, relaxed slab, and isn't the mean's error. In 173 test designs the innermost atoms alone moved the mean by at most about 0.25 eV.", "bulk_HSE06_and_r2SCAN_edges_seconds_on_16_CPUs": 12, "structure_relaxed_by_PET_MAD": {"cell_angstrom": [[-11.003, 0.0, 0.0], [5.501, -10.345, 0.0], [0.0, 0.0, 31.8]], "elements": ["Ga", "Ga", "Ga", "Ga", "Ga", "Ga", "Ga", "Ga", "N", "N", "N", "N", "N", "N", "N", "N", "Ga", "Ga", "Ga", "Ga", "N", "N", "N", "N", "Ga", "Ga", "Ga", "Ga", "N", "N", "N", "N", "Ga", "Ga", "Ga", "Ga", "Ga", "Ga", "Ga", "Ga", "N", "N", "N", "N", "N", "N", "N", "N", "Ga", "Ga", "Ga", "Ga", "Ga", "Ga", "Ga", "Ga", "N", "N", "N", "N", "N", "N", "N", "N", "Ga", "Ga", "Ga", "Ga", "Ga", "Ga", "Ga", "Ga", "N", "N", "N", "N", "N", "N", "N", "N", "Ga", "Ga", "Ga", "Ga", "N", "N", "N", "N", "Ga", "Ga", "Ga", "Ga", "N", "N", "N", "N", "Sr", "Sr", "Sr", "Sr", "Sr", "Sr", "Sr", "Sr", "Sr", "Sr", "Sr", "Sr", "Sr", "Sr", "Sr", "Sr", "Sr", "Sr", "Sr", "Sr", "Sr", "Sr", "Sr", "Sr", "Sr", "Sr", "Sr", "Sr"], "positions_angstrom": [[-3.49, -0.123, 5.707], [-8.991, -0.123, 5.707], [2.011, -5.296, 5.707], [-3.49, -5.296, 5.707], [-2.012, -2.71, 5.707], [-7.513, -2.71, 5.707], [3.49, -7.882, 5.707], [-2.012, -7.882, 5.707], [-3.68, -1.934, 5.5], [-9.181, -1.934, 5.5], [1.822, -7.106, 5.5], [-3.68, -7.106, 5.5], [-1.822, -4.52, 5.5], [-7.324, -4.52, 5.5], [3.679, -9.693, 5.5], [-1.822, -9.693, 5.5], [-4.595, -2.586, 7.051], [0.906, -2.586, 7.051], [0.906, -7.758, 7.051], [-4.595, -7.758, 7.051], [-4.59, -4.531, 7.08], [0.911, -4.531, 7.08], [0.911, -9.704, 7.08], [-4.59, -9.704, 7.08], [4.595, -10.345, 7.051], [-0.906, -10.345, 7.051], [-6.408, -5.172, 7.051], [-0.906, -5.172, 7.051], [-0.912, -1.944, 7.08], [-6.413, -1.944, 7.08], [-6.413, -7.117, 7.08], [-0.912, -7.117, 7.08], [-3.668, -0.008, 8.689], [-9.169, -0.008, 8.689], [1.834, -5.181, 8.689], [-3.668, -5.181, 8.689], [-1.834, -2.595, 8.689], [-7.335, -2.595, 8.689], [3.668, -7.767, 8.689], [-1.834, -7.767, 8.689], [-3.668, -1.957, 8.689], [-9.169, -1.957, 8.689], [1.834, -7.13, 8.689], [-3.668, -7.13, 8.689], [-1.834, -4.544, 8.689], [-7.335, -4.544, 8.689], [3.668, -9.716, 8.689], [-1.834, -9.716, 8.689], [-0.906, -0.015, 10.237], [-6.432, -0.004, 10.292], [-6.408, -5.187, 10.223], [-0.914, -5.184, 10.277], [-4.574, -2.603, 10.281], [0.926, -2.581, 10.296], [0.906, -7.771, 10.228], [-4.579, -7.765, 10.298], [-0.921, -1.964, 10.304], [-6.407, -1.954, 10.272], [-6.422, -7.136, 10.299], [-0.93, -7.141, 10.289], [-4.57, -4.555, 10.29], [0.917, -4.54, 10.28], [0.915, -9.72, 10.284], [-4.577, -9.721, 10.29], [1.826, -10.41, 11.858], [-3.662, -10.333, 11.916], [1.794, -5.14, 11.889], [-3.604, -5.193, 11.88], [-1.8, -2.635, 11.932], [-7.318, -2.546, 11.88], [3.696, -7.762, 11.924], [-1.896, -7.779, 11.883], [-3.635, -1.987, 11.9], [-9.16, -1.948, 11.907], [1.865, -7.111, 11.853], [-3.708, -7.128, 11.928], [-1.784, -4.567, 11.918], [-7.37, -4.504, 11.815], [3.635, -9.708, 11.857], [-1.833, -9.722, 11.922], [-4.59, -2.614, 13.484], [1.089, -2.602, 13.606], [0.743, -7.966, 13.093], [-4.592, -7.71, 13.664], [-4.568, -4.526, 13.433], [0.992, -4.588, 13.568], [0.935, -9.76, 13.454], [-4.67, -9.656, 13.446], [-0.778, -0.164, 13.162], [-6.484, -0.047, 13.603], [-6.232, -5.252, 13.094], [-0.856, -5.232, 13.521], [-0.894, -1.98, 13.537], [-6.403, -1.988, 13.466], [-6.532, -7.029, 13.571], [-0.88, -7.153, 13.422], [-11.919, -3.068, 15.756], [-7.194, -2.316, 15.71], [-14.695, -0.159, 15.566], [-8.559, -6.109, 15.1], [-15.174, -5.175, 15.713], [-4.392, -10.002, 15.808], [-12.474, -7.767, 15.654], [-14.239, -2.852, 19.288], [-10.206, -1.529, 19.433], [-17.323, 0.08, 19.247], [-11.02, -5.845, 19.208], [-7.072, -4.471, 19.324], [-7.808, -8.794, 19.172], [-14.915, -7.367, 19.372], [-16.717, -2.343, 22.798], [-12.788, -0.865, 22.798], [-8.858, 0.613, 22.798], [-13.574, -5.299, 22.798], [-9.644, -3.821, 22.798], [-10.43, -8.255, 22.798], [-6.5, -6.777, 22.798], [-12.002, -3.328, 26.3], [-8.072, -1.85, 26.3], [-15.145, -0.372, 26.3], [-8.858, -6.284, 26.3], [-15.931, -4.806, 26.3], [-5.714, -9.24, 26.3], [-12.788, -7.762, 26.3]]}, "structure_relaxed_by_DFT": {"cell_angstrom": [[-11.003, 0.0, 0.0], [5.501, -10.345, 0.0], [0.0, 0.0, 31.8]], "elements": ["Ga", "Ga", "Ga", "Ga", "Ga", "Ga", "Ga", "Ga", "N", "N", "N", "N", "N", "N", "N", "N", "Ga", "Ga", "Ga", "Ga", "N", "N", "N", "N", "Ga", "Ga", "Ga", "Ga", "N", "N", "N", "N", "Ga", "Ga", "Ga", "Ga", "Ga", "Ga", "Ga", "Ga", "N", "N", "N", "N", "N", "N", "N", "N", "Ga", "Ga", "Ga", "Ga", "Ga", "Ga", "Ga", "Ga", "N", "N", "N", "N", "N", "N", "N", "N", "Ga", "Ga", "Ga", "Ga", "Ga", "Ga", "Ga", "Ga", "N", "N", "N", "N", "N", "N", "N", "N", "Ga", "Ga", "Ga", "Ga", "N", "N", "N", "N", "Ga", "Ga", "Ga", "Ga", "N", "N", "N", "N", "Sr", "Sr", "Sr", "Sr", "Sr", "Sr", "Sr", "Sr", "Sr", "Sr", "Sr", "Sr", "Sr", "Sr", "Sr", "Sr", "Sr", "Sr", "Sr", "Sr", "Sr", "Sr", "Sr", "Sr", "Sr", "Sr", "Sr", "Sr"], "positions_angstrom": [[-3.49, -0.123, 5.707], [-8.991, -0.123, 5.707], [2.011, -5.296, 5.707], [-3.49, -5.296, 5.707], [-2.012, -2.71, 5.707], [-7.513, -2.71, 5.707], [3.49, -7.882, 5.707], [-2.012, -7.882, 5.707], [-3.68, -1.934, 5.5], [-9.181, -1.934, 5.5], [1.822, -7.106, 5.5], [-3.68, -7.106, 5.5], [-1.822, -4.52, 5.5], [-7.324, -4.52, 5.5], [3.679, -9.693, 5.5], [-1.822, -9.693, 5.5], [-4.595, -2.586, 7.051], [0.906, -2.586, 7.051], [0.906, -7.758, 7.051], [-4.595, -7.758, 7.051], [-4.59, -4.531, 7.08], [0.911, -4.531, 7.08], [0.911, -9.704, 7.08], [-4.59, -9.704, 7.08], [4.595, -10.345, 7.051], [-0.906, -10.345, 7.051], [-6.408, -5.172, 7.051], [-0.906, -5.172, 7.051], [-0.912, -1.944, 7.08], [-6.413, -1.944, 7.08], [-6.413, -7.117, 7.08], [-0.912, -7.117, 7.08], [-3.668, -0.008, 8.689], [-9.169, -0.008, 8.689], [1.834, -5.181, 8.689], [-3.668, -5.181, 8.689], [-1.834, -2.595, 8.689], [-7.335, -2.595, 8.689], [3.668, -7.767, 8.689], [-1.834, -7.767, 8.689], [-3.668, -1.957, 8.689], [-9.169, -1.957, 8.689], [1.834, -7.13, 8.689], [-3.668, -7.13, 8.689], [-1.834, -4.544, 8.689], [-7.335, -4.544, 8.689], [3.668, -9.716, 8.689], [-1.834, -9.716, 8.689], [-0.906, -0.014, 10.241], [-6.427, -0.008, 10.293], [-6.406, -5.187, 10.228], [-0.915, -5.186, 10.281], [-4.574, -2.602, 10.289], [0.922, -2.583, 10.298], [0.909, -7.772, 10.237], [-4.582, -7.768, 10.297], [-0.918, -1.96, 10.28], [-6.403, -1.952, 10.252], [-6.422, -7.134, 10.277], [-0.924, -7.138, 10.27], [-4.573, -4.55, 10.27], [0.911, -4.537, 10.258], [0.915, -9.717, 10.266], [-4.58, -9.719, 10.27], [1.829, -10.406, 11.853], [-3.663, -10.338, 11.904], [1.788, -5.14, 11.874], [-3.608, -5.184, 11.871], [-1.806, -2.63, 11.915], [-7.311, -2.551, 11.87], [3.699, -7.759, 11.918], [-1.891, -7.773, 11.872], [-3.636, -1.982, 11.88], [-9.156, -1.95, 11.885], [1.861, -7.111, 11.845], [-3.701, -7.122, 11.899], [-1.788, -4.562, 11.894], [-7.369, -4.508, 11.797], [3.643, -9.704, 11.842], [-1.836, -9.72, 11.898], [-4.554, -2.587, 13.524], [1.092, -2.6, 13.601], [0.737, -7.953, 13.106], [-4.578, -7.694, 13.642], [-4.558, -4.516, 13.406], [0.992, -4.587, 13.527], [0.92, -9.759, 13.417], [-4.65, -9.649, 13.419], [-0.775, -0.152, 13.169], [-6.497, -0.034, 13.588], [-6.232, -5.232, 13.105], [-0.869, -5.209, 13.541], [-0.874, -1.977, 13.478], [-6.392, -1.981, 13.431], [-6.511, -7.035, 13.532], [-0.894, -7.139, 13.393], [-12.002, -2.942, 15.712], [-7.214, -2.314, 15.643], [-14.82, -0.081, 15.584], [-8.534, -6.09, 15.054], [-15.204, -5.14, 15.681], [-4.365, -9.969, 15.758], [-12.48, -7.692, 15.625], [-14.26, -2.833, 19.243], [-10.252, -1.494, 19.371], [-17.361, 0.11, 19.193], [-11.038, -5.841, 19.144], [-7.1, -4.451, 19.264], [-7.826, -8.803, 19.118], [-14.942, -7.352, 19.347], [-16.72, -2.327, 22.736], [-12.79, -0.849, 22.736], [-8.86, 0.629, 22.736], [-13.576, -5.282, 22.736], [-9.646, -3.804, 22.736], [-10.432, -8.238, 22.736], [-6.503, -6.76, 22.736], [-12.004, -3.312, 26.238], [-8.074, -1.834, 26.238], [-15.148, -0.356, 26.238], [-8.86, -6.268, 26.238], [-15.934, -4.79, 26.238], [-5.717, -9.224, 26.238], [-12.79, -7.746, 26.238]]}, "work_of_adhesion_is_capped": "The calculated work to part is larger than the metal's own work of cohesion, so the work of adhesion is the latter. The work to part is the interface's, and a margin of under about 0.1 J/m² doesn't settle which would break first.", "notes_on_the_results": {"warnings": ["The first layer's atoms have moved sideways against one another by 0.6 Å in rms, so that layer has turned or rearranged under the rest of the film, and the results are for that structure. In PET-MAD this placing takes 1.52 J/m² to part, against a median of 1.51 for all 16.", "By PET-MAD's energies of known phases, these two would react, by 0.37 eV an atom. This is their contact before any new phase has grown."]}, "run_times": ["search of a film's placings with PET-MAD (124 atoms): 95 s on 16 vCPUs (Intel Xeon).", "r²SCAN+rVV10 relaxation of a slab, 5 runs (28 to 124 atoms): 65 to 1,291 s each on 16 vCPUs (Intel Xeon).", "r²SCAN+rVV10 levels of a slab (124 atoms): 154 s on 16 vCPUs (Intel Xeon)."]}